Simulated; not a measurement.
{"formula": "RaFeTeO6", "space_group": "P312", "property": "effective masses", "method": {"name": "r²SCAN+U without spin–orbit coupling or phonons, as the bare bands' conductivity masses, averaged over each edge's carriers at 300 K", "program": "The DFT code and BoltzTraP2 26.3.1"}, "notes": ["A carrier's mass is the harmonic mean over directions.", "The distance to the next band is the least at one k-point, among the states within 0.1 eV of the edge.", "The masses are averaged over magnetic domains.", "A density-of-states mass is that of one band with both spins which would hold as many carriers.", "The moments are held in their order, which a real crystal may have lost at 300 K. Another order, even of nearly the same energy, can halve or double a heavy mass.", "These masses can depend strongly on the U, and with the same U two codes differed by a quarter in one of our tests. Real carriers in such a crystal may hop as small polarons, which are left out.", "The remaining notes are on the crystal's structure and ground state.", "Nearly all the compounds of Ra from which the hull is built are copies of like elements' compounds, so a missing competing phase is likelier than usual.", "In our tests on oxides, the gap in r²SCAN with a U missed measured ones by 0.5 eV on average, and was about as often too wide as too narrow.", "r²SCAN+U can choose the wrong magnetic order, or give one to a crystal that really has none."], "caution": "Some of these results are doubtful; see the notes after them.", "values": {"electron_mass_mₑ": 1.8, "electron_masses_by_direction_mₑ": {"in the ab plane": 1.4, "along c": 4.8}, "electron_density_of_states_mass_mₑ": 1.5, "effective_density_of_conduction_states_at_300_K_per_cm3": 4.8e+19, "conduction_bottom_at": "L", "distance_to_the_next_conduction_band_of_its_spin_eV": 3.87, "distance_to_the_conduction_bottom_of_the_other_spin_eV": 1.32, "hole_mass_mₑ": 4.5, "hole_masses_by_direction_mₑ": {"in the ab plane": 4.8, "along c": 4.0}, "hole_density_of_states_mass_mₑ": 3.4, "effective_density_of_valence_states_at_300_K_per_cm3": 1.5e+20, "valence_top_at": "Γ", "distance_to_the_next_valence_band_of_its_spin_eV": 0.93, "distance_to_the_valence_top_of_the_other_spin_eV": 0.88}, "structure": {"cell": {"a": 5.2, "c": 5.965}, "sites": [["Ra", "1a", 0, 0, 0], ["Fe", "1d", "1/3", "2/3", 0.5], ["Te", "1f", "2/3", "1/3", 0.5], ["O", "6l", -0.0038, 0.3892, 0.6843]], "relaxed_in": "r²SCAN+U (U = 2.5 eV on Fe)", "starting_structure": "a guess, made by putting other elements into another crystal's structure, with its cell estimated from like compounds, by learned potentials and a fit to DFT's volumes"}, "ground_state": {"method": "r²SCAN+U", "program": "dft", "energy_above_hull_meV_per_atom": 12, "magnetic_order": "ferromagnetic", "kind_of_order_is_decided_in_this_method": false}, "notes_on_the_results": {"notes": ["The gap of these bands, 0.36 eV, is well under HSE06's, 1.45, but HSE06 can overstate the gaps of such compounds, so either may be the nearer.", "The real crystal may be a metal, without these band edges.", "The remaining notes are on the crystal's structure and ground state.", "The magnetic order is undecided, since the lowest states are too close to rank with confidence.", "A distortion to a lower symmetry strains the crystal by up to 2.5% and shifts atoms by up to 0.09 Å, which is averaged out in the structure that is given."], "on_the_method": {"known_error": "We have no test on magnets or on bands as narrow as its holes', whose masses depend strongly on the functional and the U, and whose real carriers often hop as small polarons."}}, "run_times": {"this_property": ["r²SCAN+U single point with band energies, 5 runs (9 atoms, 294 k-points, spin-polarised): from 41 s (bands at 291 k-points) to 74 s (bands at 320 k-points) on 16 vCPUs, summing to 4.8 min.", "BoltzTraP2, band interpolation and Boltzmann transport (9 atoms, 2 bands, 539 irreducible k-points): 5 s on 4 vCPUs (AMD EPYC).", "Together these used 77 vCPU-minutes."]}}